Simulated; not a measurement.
{"formula": "RbFeHfS3", "space_group": "P-1", "property": "band gap", "method": {"name": "HSE06, without phonons or spin–orbit coupling, but for the values that name the coupling", "program": "dft", "known_error": "In our tests on 44 magnetic insulators of 3d metals, HSE06 missed the measured gap, mostly an edge of absorption, by 0.7 eV on average, and was usually too wide."}, "notes": ["Whether the gap is direct is judged in the zone of the magnetic cell, which is twice as large as the crystal's primitive cell and folds its bands.", "HSE06 can open a false gap in a magnetic chalcogenide, pnictide or intermetallic compound of V, Cr, Fe, Co or Ni that is really a metal, or make a real gap far too wide: in one of our tests three times the measured one.", "That is with the moments along c, and is only an estimate, since a magnet's band edges may be other states in the two methods.", "The remaining notes are on the crystal's structure and ground state.", "r²SCAN's large moments can open a gap in a chalcogenide or pnictide of Fe, Co or Ni that is really a metal, as FeSe is, though a real gap may also be over twice as wide.", "r²SCAN can choose the wrong magnetic order, or give one to a crystal that really has none.", "r²SCAN puts the magnetic metals Cr, Fe and Co too low in energy beside many of their compounds, so this crystal's energy above the hull may be too high."], "caution": "The crystal's structure or ground state is in some doubt; see the notes after the results.", "structure": {"cell": {"a": 7.439, "b": 8.779, "c": 9.406, "alpha": 113.92, "beta": 90.35, "gamma": 90.2}, "sites": [["Rb", "2i", 0.1229, 0.2755, 0.2529], ["Rb", "2i", 0.3756, 0.7245, 0.7492], ["Fe", "2i", 0.1078, 0.4216, 0.9044], ["Fe", "2i", 0.3645, 0.5933, 0.1069], ["Hf", "2i", 0.1254, 0.8106, 0.3366], ["Hf", "2i", 0.3854, 0.1814, 0.6578], ["S", "2i", 0.1255, 0.7224, 0.042], ["S", "2i", 0.1276, 0.9748, 0.6432], ["S", "2i", 0.1299, 0.3738, 0.6427], ["S", "2i", 0.3733, 0.6254, 0.3644], ["S", "2i", 0.3742, 0.0297, 0.3561], ["S", "2i", 0.3742, 0.3005, 0.9545]], "relaxed_in": "r²SCAN", "starting_structure": "a calculated one from the Alexandria database"}, "values": {"band_gap_eV": 0.89, "gap_type": "indirect, but nearly direct", "least_direct_gap_eV": 0.9, "band_gap_with_spin_orbit_eV": 0.89}, "ground_state": {"method": "r²SCAN", "program": "dft", "energy_above_hull_meV_per_atom": 6, "band_gap_eV": 0.38, "band_gap_with_spin_orbit_eV": 0.38, "magnetic_order": "antiferromagnetic"}, "notes_on_the_results": {"notes": ["Spin–orbit coupling doesn't change the gap in r²SCAN on this structure, and so is taken not to change HSE06's.", "The remaining notes are on the crystal's structure and ground state.", "The crystal's relaxation began in space group P2_1/m with 12 atoms in the primitive cell, and didn't keep that symmetry.", "The pattern of the opposed spins is in doubt, since the order that was lowest in rougher runs seems to lack a change of structure by which the ground state gained."]}, "run_times": {"this_property": ["HSE06 single point with band energies, 2 runs (48 atoms, 8 k-points, bands at 2 k-points, spin-polarised): 3.1 to 3.4 min each on 32 vCPUs (Intel Xeon).", "PBEsol+U single point, 6 runs (48 atoms, 4 k-points, spin-polarised): 46 s to 5.1 min each on 4 vCPUs (Intel Xeon), summing to 12 min.", "PBEsol+U search for the lowest filling of the orbitals (48 atoms, 4 k-points, spin-polarised, light settings): 4.4 min on 16 vCPUs (Intel Xeon).", "Together these used 5.5 vCPU-hours."]}}